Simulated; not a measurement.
{"series": "Ions by the loss of Br from CHₙBrI, in the gas", "what_changes": "the number of H ligands, n", "about": "These values are gathered from the members' own records, and the series may have further members that aren't given here. A pair of members is compared in the methods that have both. The methods disagree on it if two put it in opposite orders, each by more than any stated margin, and it's otherwise too close to tell if one is within that margin. Signs are counted likewise. A percentage is null where the mean size is within the margin. Agreement between methods doesn't show that they're right.", "quantities": [{"quantity": "the threshold at 0 K of dissociative attachment, with the electron on what is lost, in eV", "methods_and_checks": ["A threshold is the least energy that an electron has to bring for the parts at rest, with no barrier or resonance calculated, and a negative one means that the step gives out energy. Single points in PySCF, in a triple-zeta basis with diffuse functions (quadruple zeta for CCSD(T)), on ωB97X-D3(BJ) structures, with a shared spin–orbit shift and, unless the value is vertical, zero-point energy. A member may never have been made. Each ion has the lowest form that any start reached. Other isomers weren't searched for, and may lie lower. Thresholds of attachment aren't checked against measurements."], "members": [{"member": "e⁻ + CBrI → CI + Br⁻", "ωB97M-V": -0.55, "PBE0-D3(BJ)": -0.48, "r²SCAN-D4": -0.53, "B2GP-PLYP-D3(BJ)": -0.55, "CCSD(T)": -0.6}, {"member": "e⁻ + CHBrI → CHI + Br⁻", "note": "The methods disagree on the spin of CHI: the triplet is lower in PBE0-D3(BJ) and r²SCAN-D4, by up to 0.25 eV. The relaxed CHI is taken as the singlet in every method. In the reference determinant of CCSD(T), CHI is a mixture of spins (⟨S²⟩ is 0.48, against 0.00 for a pure singlet), which makes CCSD(T) less sure.", "ωB97M-V": -0.23, "PBE0-D3(BJ)": 0.07, "r²SCAN-D4": 0.03, "B2GP-PLYP-D3(BJ)": -0.13, "CCSD(T)": -0.27}, {"member": "e⁻ + CH2BrI → CH2I + Br⁻", "ωB97M-V": -0.54, "PBE0-D3(BJ)": -0.55, "r²SCAN-D4": -0.72, "B2GP-PLYP-D3(BJ)": -0.54, "CCSD(T)": -0.56}], "agreement": {"margin": 0.05, "all methods": {"on_each_member's_sign": {"agree": 2, "disagree": 1}, "on_each_pair's_order": {"agree": 2, "disagree": 0, "too_close_to_tell": 1}}, "PBE0-D3(BJ) against ωB97M-V": {"on_each_member's_sign": {"agree": 2, "disagree": 1}, "on_each_pair's_order": {"agree": 2, "disagree": 0, "too_close_to_tell": 1}, "mean_difference": 0.12, "mean_absolute_difference_as_percent_of_the_mean_size": 28.8, "mean_absolute_difference_in_changes_between_members_as_percent_of_their_mean_size": 96.9}, "r²SCAN-D4 against ωB97M-V": {"on_each_member's_sign": {"agree": 2, "disagree": 0, "too_close_to_tell": 1}, "on_each_pair's_order": {"agree": 2, "disagree": 0, "too_close_to_tell": 1}, "mean_difference": 0.0333, "mean_absolute_difference_as_percent_of_the_mean_size": 34.8, "mean_absolute_difference_in_changes_between_members_as_percent_of_their_mean_size": 137.5}, "B2GP-PLYP-D3(BJ) against ωB97M-V": {"on_each_member's_sign": {"agree": 3, "disagree": 0}, "on_each_pair's_order": {"agree": 2, "disagree": 0, "too_close_to_tell": 1}, "mean_difference": 0.0333, "mean_absolute_difference_as_percent_of_the_mean_size": 7.6, "mean_absolute_difference_in_changes_between_members_as_percent_of_their_mean_size": 31.2}, "CCSD(T) against ωB97M-V": {"on_each_member's_sign": {"agree": 3, "disagree": 0}, "on_each_pair's_order": {"agree": 2, "disagree": 0, "too_close_to_tell": 1}, "mean_difference": -0.0367, "mean_absolute_difference_as_percent_of_the_mean_size": 8.3, "mean_absolute_difference_in_changes_between_members_as_percent_of_their_mean_size": 9.4}}}, {"quantity": "the threshold at 0 K of dissociative ionisation, in eV", "methods_and_checks": ["A threshold is the least energy that an electron has to bring for the parts at rest, with no barrier or resonance calculated, and a negative one means that the step gives out energy. Single points in PySCF, in a triple-zeta basis with diffuse functions (quadruple zeta for CCSD(T)), on ωB97X-D3(BJ) structures, with a shared spin–orbit shift and, unless the value is vertical, zero-point energy. A member may never have been made. Each ion has the lowest form that any start reached. Other isomers weren't searched for, and may lie lower. The check that follows covers only the members that are marked as within it. On 16 measured thresholds of dissociative ionisation (of halomethanes, three hydrides and three carbonyls), ωB97M-V is off by a mean of 0.25 eV (2.1%), which passes the limit of 3% that was set beforehand, as do its trends."], "members": [{"member": "e⁻ + CBrI → CI⁺ + Br + 2 e⁻", "note": "It's within the check.", "ωB97M-V": 11.23, "PBE0-D3(BJ)": 11.51, "r²SCAN-D4": 11.52, "B2GP-PLYP-D3(BJ)": 11.15, "CCSD(T)": 11.05}, {"member": "e⁻ + CHBrI → CHI⁺ + Br + 2 e⁻", "ωB97M-V": 11.63, "PBE0-D3(BJ)": 11.8, "r²SCAN-D4": 11.75, "B2GP-PLYP-D3(BJ)": 11.56, "CCSD(T)": 11.51}, {"member": "e⁻ + CH2BrI → CH2I⁺ + Br + 2 e⁻", "note": "It's within the check.", "ωB97M-V": 11.05, "PBE0-D3(BJ)": 11.18, "r²SCAN-D4": 11.13, "B2GP-PLYP-D3(BJ)": 10.99, "CCSD(T)": 10.96}], "agreement": {"margin": 0.05, "all methods": {"on_each_member's_sign": {"agree": 3, "disagree": 0}, "on_each_pair's_order": {"agree": 3, "disagree": 0}}, "PBE0-D3(BJ) against ωB97M-V": {"on_each_member's_sign": {"agree": 3, "disagree": 0}, "on_each_pair's_order": {"agree": 3, "disagree": 0}, "mean_difference": 0.193, "mean_absolute_difference_as_percent_of_the_mean_size": 1.7, "mean_absolute_difference_in_changes_between_members_as_percent_of_their_mean_size": 25.9}, "r²SCAN-D4 against ωB97M-V": {"on_each_member's_sign": {"agree": 3, "disagree": 0}, "on_each_pair's_order": {"agree": 3, "disagree": 0}, "mean_difference": 0.163, "mean_absolute_difference_as_percent_of_the_mean_size": 1.4, "mean_absolute_difference_in_changes_between_members_as_percent_of_their_mean_size": 36.2}, "B2GP-PLYP-D3(BJ) against ωB97M-V": {"on_each_member's_sign": {"agree": 3, "disagree": 0}, "on_each_pair's_order": {"agree": 3, "disagree": 0}, "mean_difference": -0.07, "mean_absolute_difference_as_percent_of_the_mean_size": 0.6, "mean_absolute_difference_in_changes_between_members_as_percent_of_their_mean_size": 3.4}, "CCSD(T) against ωB97M-V": {"on_each_member's_sign": {"agree": 3, "disagree": 0}, "on_each_pair's_order": {"agree": 3, "disagree": 0}, "mean_difference": -0.13, "mean_absolute_difference_as_percent_of_the_mean_size": 1.2, "mean_absolute_difference_in_changes_between_members_as_percent_of_their_mean_size": 15.5}}}, {"quantity": "the threshold at 0 K of dissociative attachment, with the electron on what remains, in eV", "methods_and_checks": ["A threshold is the least energy that an electron has to bring for the parts at rest, with no barrier or resonance calculated, and a negative one means that the step gives out energy. Single points in PySCF, in a triple-zeta basis with diffuse functions (quadruple zeta for CCSD(T)), on ωB97X-D3(BJ) structures, with a shared spin–orbit shift and, unless the value is vertical, zero-point energy. A member may never have been made. Each ion has the lowest form that any start reached. Other isomers weren't searched for, and may lie lower. Thresholds of attachment aren't checked against measurements."], "members": [{"member": "e⁻ + CBrI → CI⁻ + Br", "ωB97M-V": 0.92, "PBE0-D3(BJ)": 0.98, "r²SCAN-D4": 0.93, "B2GP-PLYP-D3(BJ)": 0.96, "CCSD(T)": 0.97}, {"member": "e⁻ + CHBrI → CHI⁻ + Br", "ωB97M-V": 1.3, "PBE0-D3(BJ)": 1.49, "r²SCAN-D4": 1.42, "B2GP-PLYP-D3(BJ)": 1.39, "CCSD(T)": 1.28}, {"member": "e⁻ + CH2BrI → CH2I⁻ + Br", "ωB97M-V": 1.57, "PBE0-D3(BJ)": 1.74, "r²SCAN-D4": 1.67, "B2GP-PLYP-D3(BJ)": 1.67, "CCSD(T)": 1.58}], "agreement": {"margin": 0.05, "all methods": {"on_each_member's_sign": {"agree": 3, "disagree": 0}, "on_each_pair's_order": {"agree": 3, "disagree": 0}}, "PBE0-D3(BJ) against ωB97M-V": {"on_each_member's_sign": {"agree": 3, "disagree": 0}, "on_each_pair's_order": {"agree": 3, "disagree": 0}, "mean_difference": 0.14, "mean_absolute_difference_as_percent_of_the_mean_size": 11.1, "mean_absolute_difference_in_changes_between_members_as_percent_of_their_mean_size": 20.0}, "r²SCAN-D4 against ωB97M-V": {"on_each_member's_sign": {"agree": 3, "disagree": 0}, "on_each_pair's_order": {"agree": 3, "disagree": 0}, "mean_difference": 0.0767, "mean_absolute_difference_as_percent_of_the_mean_size": 6.1, "mean_absolute_difference_in_changes_between_members_as_percent_of_their_mean_size": 16.9}, "B2GP-PLYP-D3(BJ) against ωB97M-V": {"on_each_member's_sign": {"agree": 3, "disagree": 0}, "on_each_pair's_order": {"agree": 3, "disagree": 0}, "mean_difference": 0.0767, "mean_absolute_difference_as_percent_of_the_mean_size": 6.1, "mean_absolute_difference_in_changes_between_members_as_percent_of_their_mean_size": 9.2}, "CCSD(T) against ωB97M-V": {"on_each_member's_sign": {"agree": 3, "disagree": 0}, "on_each_pair's_order": {"agree": 3, "disagree": 0}, "mean_difference": 0.0133, "mean_absolute_difference_as_percent_of_the_mean_size": 2.1, "mean_absolute_difference_in_changes_between_members_as_percent_of_their_mean_size": 10.8}}}]}